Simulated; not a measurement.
{"material": "amorphous Al₅₃Hf₂₁Sc₂₀Si₆ oxide", "family": "amorphous high-κ oxides", "design": {"base": "Al", "second": "Hf", "second_percent": 21, "third": "Si", "third_percent": 6, "fourth": "Sc", "fourth_percent": 20, "nitrogen": 0}, "nominal_atomic_percent": {"Al": 20.11, "Hf": 7.97, "O": 62.05, "Sc": 7.59, "Si": 2.28}, "method": "One cell of this glass, which learned potentials quenched from the melt and DFT then relaxed. One cell's values scatter about the glass's. Springs kept the hot anions from pairing. So fast a quench leaves more disorder than a real glass has, and the composition may really crystallise or unmix. VASP then calculated the cells in r²SCAN+rVV10 at one k-point, without spin. A cell counts as relaxed if no force is over 0.15 eV/Å. A learned potential proposes how the ions follow a strain or a field, and directions in which it slides are pinned. That can leave one cell's modulus a fifth too high. The moduli are Voigt's averages, an upper bound. Neighbours are counted within 1.32 times the cation's usual distance to its three nearest anions, and their means are over the cations. The mean bond length averages each kind of bond's median. The formation energy is from the elements' crystals and molecules, whose runs had their own cutoff and k-meshes, with no correction. The electrons' responses are plain r²SCAN's. The spectrum is of independent electrons on a finer mesh, with the empty bands raised by HSE06's shift. Tauc's line is fitted where α is 30,000 to 200,000 per cm, and no gap is given where it ends well below the cells' lowest transitions. The index is at 633 nm, from ε∞ in a finite field, with that spectrum's dispersion.", "check_against_measurements": {"summary": "Against measurements on dense films and bulk glasses of oxides and oxynitrides, this method's mean error, and its root-mean-square error in a change, were: density 1% low and 5% (45 cases); Young's modulus 18% low and 21% (29 cases); index 1% high and 3% (34 cases); dielectric constant κ 3% low and 37% (76 cases); Tauc gap 13% low and 23% (31 cases, and 1 with no value). Over amorphous materials of all sorts, they were 1% high and 2% for 50 bond lengths, and 1% high and 13% for 53 coordination numbers. No formation energy or thermal conductivity was compared.", "properties": {"density": {"bar": "met", "least_change_taken_as_resolved": "12%"}, "Young's modulus": {"bar": "missed, with an error in a change of 21% (23% among films), against a bar of 11% and 64% for predicting no change", "least_change_taken_as_resolved": "26%"}, "refractive index": {"bar": "missed, with an error in a change of 4.1% among films, against a bar of 3.5% and 19% for predicting no change", "least_change_taken_as_resolved": "7%"}, "dielectric constant κ": {"bar": "missed, with an error in a change of 37% (45% among films), against a bar of 15% and 90% for predicting no change", "least_change_taken_as_resolved": "57%"}, "Tauc gap": {"bar": "missed, with an error in a change of 23%, against a bar of 9% and 39% for predicting no change", "least_change_taken_as_resolved": "26%"}, "mean bond length": {"bar": "missed, with an error in a change of 2.7% among films, against a bar of 2% and 22% for predicting no change", "least_change_taken_as_resolved": "4%"}, "mean coordination number": {"bar": "missed, with an error in a change of 13% (15% among films), against a bar of 10% and 69% for predicting no change", "least_change_taken_as_resolved": "17%"}}}, "atoms_in_the_cell": {"Al": 21, "Hf": 8, "O": 64, "Sc": 7, "Si": 3}, "density_g_per_cm3": 4.8, "youngs_modulus_gpa": 143.569, "mean_coordination": 5.103, "mean_bond_length_angstrom": 1.937, "formation_energy_ev_per_atom": -3.423, "static_dielectric_constant": 10.204, "refractive_index": 1.834, "tauc_gap_ev": 6.06, "bulk_modulus_gpa": 129.03, "shear_modulus_gpa": 54.607, "electronic_dielectric_constant": 3.293, "hse06_gap_between_levels_at_gamma_ev": 5.877, "failures": [], "structure_from_the_learned_potential": {"cubic_cell_side_angstrom": 10.583, "positions_angstrom": {"Al": [[7.98, 6.762, 9.76], [5.535, 4.764, 2.551], [9.981, 4.46, 9.951], [3.86, 9.916, 3.601], [1.491, 9.162, 4.131], [5.325, 9.016, 6.571], [0.945, 9.091, 7.919], [4.847, 2.844, 10.582], [1.317, 2.42, 5.387], [10.073, 0.781, 4.264], [7.671, 3.073, 1.191], [9.491, 7.53, 4.426], [3.281, 0.436, 0.319], [4.544, 2.273, 5.692], [9.974, 6.934, 1.573], [1.2, 6.133, 5.081], [0.336, 9.838, 1.612], [3.221, 4.343, 4.636], [9.516, 1.801, 7.37], [4.773, 8.523, 9.721], [9.409, 4.925, 6.502]], "Hf": [[7.017, 10.366, 4.6], [9.111, 9.526, 9.532], [6.209, 0.019, 1.121], [6.159, 0.734, 8.388], [7.483, 3.768, 8.434], [7.685, 3.159, 4.536], [10.476, 4.133, 3.088], [6.927, 7.528, 1.812]], "O": [[0.022, 9.922, 3.378], [8.445, 3.433, 10.255], [8.543, 3.555, 2.649], [5.37, 6.575, 2.544], [5.965, 2.684, 9.162], [8.714, 7.327, 2.802], [9.906, 0.754, 8.678], [0.543, 2.063, 3.676], [0.102, 6.084, 3.631], [4.538, 4.047, 5.842], [4.237, 6.907, 9.467], [10.131, 5.241, 1.096], [1.789, 7.554, 8.189], [2.921, 6.155, 4.74], [3.337, 2.356, 0.85], [1.676, 0.409, 1.275], [9.804, 8.905, 7.619], [4.955, 0.85, 10.282], [7.604, 8.112, 8.737], [9.689, 0.014, 0.671], [0.552, 3.119, 10.279], [4.298, 1.252, 7.168], [0.707, 8.119, 1.516], [1.962, 2.273, 7.019], [6.831, 10.046, 6.678], [7.062, 6.087, 0.481], [6.021, 7.448, 6.294], [7.284, 1.466, 1.645], [3.99, 4.302, 9.936], [3.06, 5.344, 7.772], [5.953, 3.661, 1.239], [8.765, 5.504, 8.84], [1.417, 4.192, 4.895], [8.868, 6.541, 5.811], [4.33, 0.242, 2.155], [9.034, 7.779, 0.228], [10.416, 1.307, 5.922], [5.797, 5.184, 8.136], [9.505, 3.914, 4.984], [2.51, 6.196, 1.012], [2.387, 0.103, 4.21], [8.494, 9.003, 4.924], [0.655, 7.945, 5.077], [3.368, 9.201, 10.57], [1.578, 3.667, 2.194], [6.5, 4.671, 4.016], [2.492, 1.001, 9.293], [3.132, 2.432, 4.593], [6.003, 8.643, 0.401], [2.086, 10.158, 7.14], [4.948, 9.449, 8.239], [3.892, 4.513, 3.002], [8.393, 1.188, 4.176], [6.076, 1.785, 4.957], [7.343, 0.013, 9.791], [4.97, 9.698, 4.95], [0.569, 5.699, 6.749], [7.701, 1.863, 7.512], [0.703, 9.328, 9.683], [9.634, 3.542, 7.717], [2.91, 8.465, 3.269], [0.941, 5.47, 9.42], [6.708, 9.46, 2.791], [7.532, 4.321, 6.406]], "Sc": [[3.336, 6.578, 2.743], [2.133, 4.248, 0.404], [1.972, 7.771, 10.413], [5.944, 5.486, 5.992], [2.447, 1.871, 2.674], [8.098, 8.172, 6.799], [0.547, 1.185, 10.148]], "Si": [[1.569, 5.956, 8.011], [4.334, 5.436, 8.822], [2.681, 0.99, 7.667]]}}, "structure_relaxed_by_dft": {"cubic_cell_side_angstrom": 10.574, "positions_angstrom": {"Al": [[7.958, 6.75, 9.769], [5.528, 4.775, 2.533], [9.966, 4.453, 9.939], [3.861, 9.914, 3.599], [1.496, 9.158, 4.148], [5.314, 9.013, 6.564], [0.937, 9.084, 7.904], [4.843, 2.844, 10.565], [1.317, 2.424, 5.381], [10.067, 0.78, 4.271], [7.666, 3.067, 1.194], [9.492, 7.525, 4.429], [3.277, 0.433, 0.322], [4.544, 2.269, 5.684], [9.968, 6.923, 1.589], [1.207, 6.123, 5.076], [0.336, 9.827, 1.625], [3.226, 4.339, 4.624], [9.503, 1.799, 7.365], [4.777, 8.517, 9.711], [9.399, 4.912, 6.494]], "Hf": [[7.019, 10.36, 4.597], [9.093, 9.508, 9.532], [6.208, 0.025, 1.115], [6.152, 0.734, 8.372], [7.472, 3.766, 8.42], [7.68, 3.153, 4.531], [10.472, 4.129, 3.085], [6.916, 7.532, 1.826]], "O": [[0.028, 9.908, 3.39], [8.432, 3.426, 10.244], [8.545, 3.552, 2.646], [5.356, 6.584, 2.556], [5.959, 2.682, 9.147], [8.704, 7.324, 2.812], [9.885, 0.753, 8.676], [0.54, 2.061, 3.672], [0.114, 6.091, 3.618], [4.537, 4.041, 5.834], [4.241, 6.904, 9.451], [10.125, 5.236, 1.095], [1.776, 7.547, 8.171], [2.934, 6.148, 4.748], [3.332, 2.35, 0.84], [1.671, 0.404, 1.277], [9.784, 8.903, 7.616], [4.951, 0.853, 10.27], [7.587, 8.095, 8.738], [9.676, 10.571, 0.675], [0.546, 3.112, 10.272], [4.294, 1.252, 7.163], [0.709, 8.111, 1.52], [1.959, 2.281, 7.015], [6.826, 10.034, 6.675], [7.039, 6.073, 0.5], [6.01, 7.445, 6.274], [7.304, 1.456, 1.654], [3.99, 4.3, 9.922], [3.062, 5.343, 7.755], [5.946, 3.642, 1.242], [8.753, 5.503, 8.841], [1.421, 4.193, 4.872], [8.859, 6.528, 5.805], [4.32, 0.245, 2.148], [9.015, 7.767, 0.244], [10.415, 1.306, 5.925], [5.799, 5.178, 8.119], [9.508, 3.905, 4.984], [2.506, 6.193, 1.0], [2.387, 0.112, 4.212], [8.49, 8.993, 4.924], [0.664, 7.935, 5.092], [3.371, 9.194, 10.563], [1.583, 3.66, 2.187], [6.49, 4.664, 3.998], [2.487, 0.996, 9.285], [3.131, 2.435, 4.588], [6.007, 8.639, 0.399], [2.083, 10.148, 7.128], [4.941, 9.445, 8.231], [3.884, 4.512, 2.984], [8.394, 1.191, 4.187], [6.07, 1.785, 4.94], [7.337, 0.016, 9.778], [4.971, 9.7, 4.946], [0.567, 5.678, 6.737], [7.69, 1.861, 7.482], [0.699, 9.316, 9.671], [9.619, 3.54, 7.719], [2.907, 8.462, 3.278], [0.936, 5.454, 9.405], [6.705, 9.456, 2.786], [7.523, 4.314, 6.388]], "Sc": [[3.319, 6.574, 2.739], [2.13, 4.245, 0.401], [1.966, 7.772, 10.399], [5.937, 5.483, 5.961], [2.451, 1.871, 2.666], [8.08, 8.156, 6.797], [0.536, 1.178, 10.144]], "Si": [[1.566, 5.947, 7.999], [4.336, 5.432, 8.807], [2.679, 0.993, 7.66]]}}, "run_times": ["melt and quench on the learned potential PET-MAD-S 1.6 (with VASP's single points, to correct its pressure), 6 runs (100 to 103 atoms): 4,283 to 8,018 s each on 4 vCPUs (AMD EPYC).", "r²SCAN+rVV10 relaxation in VASP, 6 runs (100 to 103 atoms): 247 to 850 s each on 16 vCPUs (AMD EPYC, Intel Xeon).", "r²SCAN response to a field in VASP, 4 runs (100 to 103 atoms): 814 to 1,452 s each on 16 vCPUs (AMD EPYC).", "r²SCAN+rVV10 force constants in VASP, 4 runs (100 to 103 atoms): 449 to 713 s each on 16 vCPUs (AMD EPYC).", "r²SCAN+rVV10 elastic constants in VASP, 6 runs (100 to 103 atoms): 643 to 1,101 s each on 16 vCPUs (AMD EPYC).", "HSE06 levels in VASP, 4 runs (100 to 103 atoms): 94 to 320 s each on 16 vCPUs (AMD EPYC, Intel Xeon).", "r²SCAN optical spectrum in VASP, 4 runs (100 to 103 atoms): 450 to 821 s each on 16 vCPUs (AMD EPYC, Intel Xeon)."]}